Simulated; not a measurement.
{"formula": "K2Pb2O3", "space_group": "I2_13", "property": "Seebeck coefficient against doping and temperature", "of": {"carriers": "electrons"}, "method": {"name": "Boltzmann equation at a constant relaxation time, on HSE06's bands with spin–orbit coupling, as our own script fitted them to its levels and r²SCAN's", "program": "The DFT code and BoltzTraP2 26.3.1", "known_error": "In our only tests with gaps over 1 eV in r²SCAN, on three oxides and TiCoSb, whose gaps reach 2.2 eV, it fell short of all 14 measured coefficients, typically by a third."}, "notes": ["BoltzTraP2 interpolated the bands from 78 k-points that symmetry leaves distinct, and misses further points near the edges by about 1 meV.", "Each mass is that of one parabolic band with as many electrons and the same conductivity or Seebeck coefficient.", "While one sign of carrier conducts, the coefficient depends on how the relaxation time changes with energy, and not on its length. The second set of values has scattering in proportion to the density of states, which in doped crystals missed measurements by more, nearly always falling short, and sometimes had the wrong sign.", "Doping only moves the Fermi level in the static crystal's bands, which is crude at 10²¹ per cm³. Phonon drag and polarons are left out, and whether the crystal can be so doped or so heated isn't calculated.", "The remaining notes are on the crystal's structure and ground state.", "The gap in r²SCAN is typically 20 to 30% too narrow, by our tests.", "With spin–orbit coupling a gap in r²SCAN is usually too narrow, so it needn't be nearer the real one than the gap without."], "caution": "Some of these results are doubtful; see the notes after them.", "values": {"net_doping_per_cm3": [1e+18, 1e+19, 1e+20, 1e+21], "seebeck_coefficient_microvolt_per_K": {"300 K": [-418, -223, -78, -25], "600 K": [-512, -316, -146, -50], "900 K": [-577, -380, -199, -76]}, "seebeck_coefficient_with_scattering_by_density_of_states_microvolt_per_K": {"300 K": [-387, -189, -35, 4], "600 K": [-452, -255, -80, 2], "900 K": [-500, -303, -120, -8]}, "conductivity_over_relaxation_time_1e18_per_ohm_m_s": {"300 K": [0.042, 0.43, 4.6, 36], "600 K": [0.044, 0.45, 4.5, 35], "900 K": [0.044, 0.44, 4.3, 33]}, "undoped_seebeck_coefficient_microvolt_per_K": {"900 K": 273}, "undoped_seebeck_coefficient_with_scattering_by_density_of_states_microvolt_per_K": {"900 K": 623}, "undoped_conductivity_over_relaxation_time_1e18_per_ohm_m_s": {"900 K": 5.9e-05}, "undoped_carriers_of_each_sign_per_cm3": {"900 K": 500000000000000.0}, "fermi_level_above_the_conduction_band_bottom_eV": {"300 K": [-0.07, 0.0, 0.14, 0.47], "600 K": [-0.18, -0.06, 0.11, 0.46], "900 K": [-0.32, -0.14, 0.08, 0.44]}, "conductivity_mass_in_electron_masses": {"300 K": [0.67, 0.65, 0.61, 0.78], "600 K": [0.63, 0.63, 0.63, 0.81], "900 K": [0.65, 0.65, 0.66, 0.86]}, "seebeck_mass_in_electron_masses": {"300 K": [0.56, 0.54, 0.58, 0.82], "600 K": [0.58, 0.58, 0.63, 0.84], "900 K": [0.64, 0.64, 0.68, 0.88]}, "highest_power_factor_over_relaxation_time_1e10_W_per_m_K2_s": {"300 K": 3.1, "600 K": 11, "900 K": 21}, "doping_at_that_power_factor_per_cm3": {"300 K": 3e+20, "600 K": 3e+20, "900 K": 4e+20}, "seebeck_coefficient_at_that_power_factor_microvolt_per_K": {"300 K": -50, "600 K": -90, "900 K": -114}, "with_a_coefficient_of_at_least_100_microvolt_per_K": {"highest_power_factor_over_relaxation_time_1e10_W_per_m_K2_s": {"300 K": 2.7, "600 K": 11}, "doping_at_that_power_factor_per_cm3": {"300 K": 6e+19, "600 K": 2e+20}, "seebeck_coefficient_at_that_power_factor_microvolt_per_K": {"300 K": -100, "600 K": -102}}, "gap_of_these_bands_eV": 1.75}, "structure": {"cell": {"a": 8.45}, "sites": [["K", "8a", 0.0239, 0.0239, 0.0239], ["Pb", "8a", 0.2567, 0.2567, 0.2567], ["O", "12b", 0.2858, 0, 0.25]], "relaxed_in": "r²SCAN", "starting_structure": "a measured one from the Crystallography Open Database"}, "ground_state": {"method": "r²SCAN", "program": "dft", "energy_above_hull_meV_per_atom": 0, "magnetic_order": "none"}, "notes_on_the_results": {"notes": ["The bands are r²SCAN's, corrected by a fit to HSE06's own levels at 34 k-points. Near the edges the fit misses a point that is left out of it by about 2 meV, on average.", "The bands have a gap of 1.75 eV, against a gap of 1.40 eV in r²SCAN with spin–orbit coupling.", "Within 0.3 eV of their bottom, the conduction bands have minima at a point near k = (0.97, 0.03, 0.03) (one valley, in one spin–orbit branch). Here k is in the reciprocal axes of the conventional cell. Valleys with a barrier of under 15 meV between them count as one. Where the coupling parts the spins, a valley that is named for a point may lie beside it.", "The undoped values hang on the gap, and the coefficient above all on the assumption that electrons and holes have the same relaxation time. At 900 K they hold only for a perfect crystal, since a real one's defects can outnumber so few carriers. At 900 K the coefficient can be tens of μV/K off, since the sums count no state over 18 kT from the Fermi level. At 300 and 600 K the gap is too wide for the sums to give them.", "The highest power factor is sought among the dopings of 10¹⁷ to 10²¹ per cm³ that give the coefficient the carriers' own sign, and leave the Fermi level within 0.5 eV of the gap. At 300 and 600 K its coefficient is under 100 μV/K in size, so the carriers' own conduction of heat would leave a poor thermoelectric.", "The remaining notes are on the crystal's structure and ground state.", "Learned potentials relaxed some other structures of this formula and put them higher, and DFT didn't calculate them, so one may still be lower."]}, "run_times": {"this_property": ["r²SCAN+SOC single point with band energies, 4 runs (14 atoms, 32 k-points): from 8 s (bands at 4 k-points) to 40 s (bands at 54 k-points) on 16 vCPUs (Intel Xeon), summing to 1.7 min.", "r²SCAN+SOC single point with band energies (14 atoms, 32 k-points, bands at 2 k-points): 61 s on 4 vCPUs (Intel Xeon).", "Gaussian-process model of a hybrid's correction to the bands, 3 runs: 1 s each on 4 vCPUs, summing to 3 s.", "HSE06+SOC single point with band energies, 3 runs (14 atoms, 3×3×3 k-mesh, light settings): from 2.4 min to 2.8 min (both of those: bands at 9 k-points) on 32 vCPUs (Intel Xeon), summing to 7.9 min.", "BoltzTraP2, band interpolation and Boltzmann transport (14 atoms, 12 bands, 78 irreducible k-points): 5 s on 4 vCPUs (Intel Xeon).", "BoltzTraP2, band interpolation and search for valleys (14 atoms, 12 bands, 78 irreducible k-points): 4 s on 4 vCPUs (Intel Xeon).", "Together these used 4.7 vCPU-hours."]}}